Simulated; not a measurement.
{"title": "First ligand exchange, on β-Si₃N₄(0001) with 6.0 NH₂ and 6.0 NH per nm²: Ta(NMe₂)₅ binds at N–H and loses NMe₂ as HNMe₂", "sort": "first ligand exchange", "process": "Steps of this sort occur in a precursor's half-cycle of atomic layer deposition. These molecules and this surface are one of many combinations that were calculated for comparison, and need not be a working process.", "equation": "N–H* + Ta(NMe₂)₅ → N–Ta(NMe₂)₄* + HNMe₂", "notation": "A star marks what is bound to the surface. NMe₂ is dimethylamido.", "surface": "β-Si₃N₄(0001) with 6.0 NH₂ and 6.0 NH per nm²", "molecules": ["Ta(NMe₂)₅, pentakis(dimethylamido)tantalum (PDMAT)", "HNMe₂, dimethylamine"], "series": [{"series": "on several surfaces: Ta(NMe₂)₅ binds at X–H and loses NMe₂ as HNMe₂", "what_changes": "the surface", "here": "β-Si₃N₄(0001) with 6.0 NH₂ and 6.0 NH per nm²"}, {"series": "on β-Si₃N₄(0001) with 6.0 NH₂ and 6.0 NH per nm²: TaL₅ binds at N–H and loses L as HL", "what_changes": "the ligand L", "here": "NMe₂"}, {"series": "on β-Si₃N₄(0001) with 6.0 NH₂ and 6.0 NH per nm²: a precursor of Ta binds at N–H and loses NMe₂ as HNMe₂", "what_changes": "the rest of the precursor", "here": "Ta(NMe₂)₅"}, {"series": "on β-Si₃N₄(0001) with 6.0 NH₂ and 6.0 NH per nm²: Ta(NMe₂)₅ loses one NMe₂ after another, the first as it arrives from the gas", "what_changes": "the number of ligands already lost", "here": 0}], "method": {"slab": "The slab was cut from the bulk crystal, with five atomic planes. Its lowest layers are held at the bulk's places, and their cut bonds are capped with H. Its top was annealed with the learned potential PET-MAD-S 1.6, and r²SCAN+rVV10 then chose among several forms. The cell has r²SCAN+rVV10's own lattice constants. The crystal's own narrow channels run straight through the slab, to its held back. For this record DFT relaxed all but the 60 held atoms of the slab's 159 (Si₄₅N₆₉H₄₅), in a periodic cell of 13.16 by 13.16 Å at 120° (1.50 nm²) that is 30 Å high.", "dft": "Plane-wave PAW DFT in our DFT code, with a cutoff of 510 eV (around which the plane waves fade out), the Γ point alone, Gaussian smearing of 0.01 eV and a dipole correction. Each gas is one molecule in a box, at the same cutoff. Structures were converged on r²SCAN+rVV10's own forces, to 0.03 eV/Å unless a doubt says otherwise, by our optimiser, in which a learned potential only chooses the next point. Each energy is then a single point with a search for lower electronic states, magnetic ones included. The values in HSE06-D3(BJ), rev-vdW-DF2, RPBE and ωB97M-V are such single points on r²SCAN+rVV10's structures, and not those methods' own minima or saddles. RPBE has no dispersion term, so can put a state that dispersion binds, as it does a large adsorbed molecule, far too high.", "search": "Paths were searched with the potential PET-MAD (PET-MAD-S 1.6, learned from r²SCAN without spin), with D3(BJ) added. From 18 choices of reacting atoms it relaxed 224 poses with the bonds half made, tried to climb from 32 of them to saddles, and drove the bonds from 20 other starts, and found 37 paths, repeats included. The choices were of these sorts: at an NH₂ bonded to one Si, with that group's own hydrogen; at an NH bonded to two Si, with that group's own hydrogen; at an NH₂ bonded to one Si, with the proton of a neighbour, an NH bonded to two Si; at an NH bonded to two Si, with the proton of a neighbour, an NH₂ bonded to one Si; at an NH bonded to two Si, with that group's own hydrogen, from a start that also touches an NH₂ bonded to one Si; at an NH₂ bonded to one Si, with that group's own hydrogen, from a start that also touches an NH bonded to two Si; at an NH₂ bonded to one Si, with that group's own hydrogen, from a start that also touches an NH₂ bonded to one Si. A second learned potential made 192 further searches for saddles and relaxed 200 poses of the adsorbed gas. 9 of the lowest paths were then tried in DFT. The record gives one that runs downhill from the gas if there is one, and otherwise the lowest, preferring those without side reactions. Each saddle has a negative curvature in DFT, and was followed down on both sides. A lower path, or another reaction altogether, may exist. Any barrier between the gas and the path's start wasn't searched for in DFT.", "zero_point_terms": "They are harmonic, from the vibrations of 18 atoms at and around the reacting bonds, with all the others held. Each is for r²SCAN+rVV10's own states, and needn't suit a method whose value is between others. None is given for a value whose free molecule isn't wholly among those atoms.", "warnings": "The optimiser's points go through the program's interface for dynamics, which can warn of a trajectory's energy whenever the search jumps to an unrelated structure. A real change of electronic state at a given structure shows against its single point, and is then listed as a doubt."}, "known_errors": ["This sort of step missed our check against measurements. Against 4 measured apparent activation energies, of silanes with silica's OH and of water with Al–CH₃, with zero-point terms added, r²SCAN+rVV10 was off by 0.27 eV on average (31% of their mean size), and too low in 2. On the same structures the error was 0.26 eV (30%) in HSE06-D3(BJ), 0.28 eV (33%) in rev-vdW-DF2, 0.48 eV (56%) in RPBE. Of 5 differences over 0.3 eV between those cases, r²SCAN+rVV10 had the right sign in 3, and was off by 0.45 eV (55%) on average. One reference was measured in supercritical CO₂, and one is our slope through two measured rates. No barrier of a metal precursor, or on a nitride, was checked. As a rough test of energies, one molecule's ligand exchanges in r²SCAN+rVV10 released this share of a whole cycle's measured heat, which includes the film's condensation: 72% for Al₂O₃.", "In 97 random steps of this kind, searched with one potential, a second search with twice the tries found a path more than 0.1 eV lower, or one with no barrier, in 16, where barriers averaged 0.9 eV. Three slower ones hadn't ended, and neither search can find a mechanism that wasn't among its routes.", "On our structures, mostly of non-metals, VASP's single points repeated 133 of r²SCAN+rVV10's barriers to 0.008 eV on average (1% of their mean size), and 159 reaction energies to 0.012 eV (1%). A finer k-mesh moved such values by under 0.01 eV on average (under 1%), and by 0.17 eV at most.", "Energies are electronic ones, extrapolated to no smearing, with no zero-point, thermal or entropy terms and no spin–orbit coupling. They hold for this slab and coverage, and the slab's size wasn't varied for this case."], "doubts": ["Some of these results are doubtful; see the notes after them."], "reacting_bonds": {"site_and_mechanism": "at an NH₂ bonded to one Si, with that group's own hydrogen", "bonds_to_form": ["H137–N171", "Ta160–N134"], "bonds_to_break": ["N134–H137"], "bonds_free_to_break_or_stay": ["Ta160–N171"]}, "outcome": "One saddle was found on the path.", "values": [{"quantity": "barrier", "definition": "The energy of the saddle less that of the adsorbed complex. The path itself starts 0.05 eV above the latter, and no barrier between those two was calculated.", "eV": {"r²SCAN+rVV10": 1.54, "HSE06-D3(BJ)": 1.61, "rev-vdW-DF2": 1.62, "RPBE": 2.71, "ωB97M-V": 1.59}, "agreement": "The slab's 4 methods with dispersion span 0.08 eV, or 5% of r²SCAN+rVV10's value.", "zero_point_term_to_add_eV": {"r²SCAN+rVV10": -0.1}}, {"quantity": "saddle's energy from the gas", "definition": "The energy of the saddle less that of the reactants apart. It's negative where the saddle lies below the gas's level.", "eV": {"r²SCAN+rVV10": 0.81, "HSE06-D3(BJ)": 0.81, "rev-vdW-DF2": 1.03, "RPBE": 3.23, "ωB97M-V": 0.79}, "agreement": "The slab's 4 methods with dispersion agree on the sign, and span 0.24 eV, or 30% of r²SCAN+rVV10's value. RPBE, without dispersion, has the same sign as r²SCAN+rVV10."}, {"quantity": "reverse barrier", "definition": "The energy of the saddle less that of the path's end.", "eV": {"r²SCAN+rVV10": 0.48, "HSE06-D3(BJ)": 0.51, "rev-vdW-DF2": 0.43, "RPBE": 0.29, "ωB97M-V": 0.63}, "agreement": "The slab's 4 methods with dispersion span 0.20 eV, or 42% of r²SCAN+rVV10's value.", "zero_point_term_to_add_eV": {"r²SCAN+rVV10": -0.15}}, {"quantity": "largest rise", "definition": "Each method's own largest rise from one state to a later one, between the reactants and the products, among the states that it calculated. In r²SCAN+rVV10 it's from the adsorbed complex to the saddle.", "eV": {"r²SCAN+rVV10": 1.54, "HSE06-D3(BJ)": 1.61, "rev-vdW-DF2": 1.62, "RPBE": 3.23, "ωB97M-V": 1.59}, "agreement": "The slab's 4 methods with dispersion span 0.08 eV, or 5% of r²SCAN+rVV10's value.", "zero_point_term_to_add_eV": {"r²SCAN+rVV10": -0.1}}, {"quantity": "adsorption energy", "definition": "The energy of the adsorbed complex less that of the reactants apart. It's negative where the gas binds, before it reacts. Only places near the reacting sites were searched.", "eV": {"r²SCAN+rVV10": -0.73, "HSE06-D3(BJ)": -0.8, "rev-vdW-DF2": -0.59, "RPBE": 0.52, "ωB97M-V": -0.8}, "agreement": "The slab's 4 methods with dispersion agree on the sign, and span 0.21 eV, or 29% of r²SCAN+rVV10's value. RPBE, without dispersion, has the opposite sign to r²SCAN+rVV10."}, {"quantity": "reaction energy", "definition": "The energy of the products apart less that of the reactants apart. It's negative where the step releases energy. The surface after was relaxed from this path's end, and may not be in its lowest form.", "eV": {"r²SCAN+rVV10": -0.21, "HSE06-D3(BJ)": -0.42, "rev-vdW-DF2": -0.08, "RPBE": 1.05, "ωB97M-V": -0.32}, "agreement": "The slab's 4 methods with dispersion agree on the sign, and span 0.34 eV, or 162% of r²SCAN+rVV10's value. RPBE, without dispersion, has the opposite sign to r²SCAN+rVV10."}, {"quantity": "reaction energy before anything leaves", "definition": "The energy of the path's end less that of the reactants apart.", "eV": {"r²SCAN+rVV10": 0.33, "HSE06-D3(BJ)": 0.31, "rev-vdW-DF2": 0.61, "RPBE": 2.94, "ωB97M-V": 0.16}, "agreement": "The slab's 4 methods with dispersion agree on the sign, and span 0.45 eV, or 136% of r²SCAN+rVV10's value. RPBE, without dispersion, has the same sign as r²SCAN+rVV10."}, {"quantity": "desorption energy of what leaves", "definition": "The energy of the products apart less that of the path's end. It includes the surface's relaxation afterwards, and no barrier to it was searched for.", "eV": {"r²SCAN+rVV10": -0.54, "HSE06-D3(BJ)": -0.73, "rev-vdW-DF2": -0.68, "RPBE": -1.89, "ωB97M-V": -0.48}, "agreement": "The slab's 4 methods with dispersion agree on the sign, and span 0.25 eV, or 46% of r²SCAN+rVV10's value. RPBE, without dispersion, has the same sign as r²SCAN+rVV10.", "zero_point_term_to_add_eV": {"r²SCAN+rVV10": -0.08}}], "rate_constants": {"about": "log₁₀ of rates in s⁻¹ over one saddle at one site, by harmonic transition-state theory. Each takes its method's energies, and r²SCAN+rVV10's quantum vibrations of the atoms that the zero-point terms cover, with those under 50 cm⁻¹ raised to that. The spread is that of the methods with dispersion. It isn't the whole error, since tunnelling, other paths, anharmonic motion and the other atoms' entropy are left out. None is given where a barrier is too low for the theory, or from a molecule that the method binds by under 3kT. They haven't been checked against measurements, and aren't rates of growth or etching.", "tables": [{"of": "From the adsorbed complex over the saddle. The molecule can desorb instead, so this doesn't rank gases by how readily they react.", "rates": [{"celsius": 100, "log10_per_second": {"r²SCAN+rVV10": -7.1, "HSE06-D3(BJ)": -8.0, "rev-vdW-DF2": -8.2, "RPBE": null, "ωB97M-V": -7.7}, "spread_in_decades": 1.1}, {"celsius": 200, "log10_per_second": {"r²SCAN+rVV10": -2.9, "HSE06-D3(BJ)": -3.7, "rev-vdW-DF2": -3.8, "RPBE": null, "ωB97M-V": -3.5}, "spread_in_decades": 0.9}, {"celsius": 300, "log10_per_second": {"r²SCAN+rVV10": -0.2, "HSE06-D3(BJ)": -0.8, "rev-vdW-DF2": -1.0, "RPBE": null, "ωB97M-V": -0.7}, "spread_in_decades": 0.8}, {"celsius": 400, "log10_per_second": {"r²SCAN+rVV10": 1.6, "HSE06-D3(BJ)": 1.1, "rev-vdW-DF2": 1.0, "RPBE": null, "ωB97M-V": 1.3}, "spread_in_decades": 0.6}]}]}, "notes": ["A separate search over sites and conformers found no product of this equation alone that lies more than 0.05 eV below this path's."], "states": {"about": "All of these are r²SCAN+rVV10's, unless a key names another method. An atom's number is its place in the cell, and a bonded neighbour is any atom within about 1.3 times the sum of the covalent radii, which at a saddle can be a mere contact. Energies count from the surface before the step, with any arriving gas far away. An imaginary wavenumber is from DFT's curvature along a direction that the optimiser's model gave, so its size is a lower limit. Stiff vibrations are the harmonic ones above 1300 cm⁻¹, of the atoms around the reacting bonds alone. A slab's gap and edges are those of the whole thin slab at its k-points, surface states and underside included, so they aren't the material's own. Where a molecule has no bound empty level, its LUMO is a state of its box. The dipole is the whole cell's, and is positive where its positive end is on top.", "in_order": [{"state": "the surface before the step", "is": "a minimum", "lengths_Å": {"N134–H137": 1.01}, "stiff_vibrations_per_cm": [1536, 3524, 3626], "bonded_neighbours_Å": {"N134": "H140 1.01, H137 1.01, Si86 1.73", "H137": "N134 1.01"}, "bader_charges_e": {"N134": -1.57, "H137": 0.36}, "gap_eV": {"r²SCAN+rVV10": 3.73, "HSE06-D3(BJ)": 4.21}, "band_edges_from_the_vacuum_eV": {"r²SCAN+rVV10": {"highest_filled": -4.25, "lowest_empty": -0.52}, "HSE06-D3(BJ)": {"highest_filled": -4.84, "lowest_empty": -0.63}}, "dipole_e_Å": 0.76}, {"state": "the arriving gas", "is": "a molecule of TaC₁₀H₃₀N₅", "lengths_Å": {"Ta160–N171": 2.04}, "bonded_neighbours_Å": {"Ta160": "N189 1.98, N162 2.03, N198 2.03, N171 2.04, N180 2.04", "N171": "C172 1.45, C170 1.45, Ta160 2.04"}, "bader_charges_e": {"Ta160": 2.64, "N171": -1.21}, "homo_lumo_gap_eV": {"r²SCAN+rVV10": 3.62, "HSE06-D3(BJ)": 4.46}}, {"state": "the adsorbed complex", "is": "a minimum off the path, the lowest that was found with the gas whole, which may lie at another site", "energy_eV": -0.73, "lengths_Å": {"Ta160–N171": 2.04, "H166–H155": 2.06, "H166–H137": 2.07}, "bonded_neighbours_Å": {"H137": "N134 1.01", "H155": "N152 1.01", "Ta160": "N189 1.98, N198 2.03, N162 2.04, N171 2.04, N180 2.04", "H166": "C161 1.10", "N171": "C172 1.44, C170 1.45, Ta160 2.04"}, "bader_charges_e": {"H137": 0.38, "H155": 0.36, "Ta160": 2.64, "H166": -0.02, "N171": -1.21, "sum over the atoms from the gas": -0.01}, "gap_eV": {"r²SCAN+rVV10": 3.41, "HSE06-D3(BJ)": 4.07}, "dipole_e_Å": 0.65}, {"state": "the path's start", "is": "a minimum", "energy_eV": -0.68, "lengths_Å": {"H137–N171": 3.34, "Ta160–N134": 4.49, "N134–H137": 1.01, "Ta160–N171": 2.03}}, {"state": "the saddle", "is": "a saddle", "energy_eV": 0.81, "lengths_Å": {"H137–N171": 1.25, "Ta160–N134": 2.57, "N134–H137": 1.36, "Ta160–N171": 2.3}, "angles_deg": {"N134–H137–N171": 146, "Ta160–N171–H137": 78, "H137–N134–Ta160": 66, "N171–Ta160–N134": 61}, "imaginary_wavenumber_per_cm": 1165, "bonded_neighbours_Å": {"N134": "H140 1.02, Si86 1.75, Ta160 2.57", "H137": "N171 1.25", "Ta160": "N189 2.02, N180 2.02, N162 2.05, N198 2.06, N171 2.30, N134 2.57", "N171": "H137 1.25, C170 1.46, C172 1.46, Ta160 2.30"}, "bader_charges_e": {"N134": -1.75, "H137": 0.48, "Ta160": 2.69, "N171": -1.23}, "gap_eV": {"r²SCAN+rVV10": 2.63, "HSE06-D3(BJ)": 3.57}, "dipole_e_Å": 0.83}, {"state": "the path's end", "is": "a minimum", "energy_eV": 0.33, "lengths_Å": {"H137–N171": 1.02, "Ta160–N134": 2.19, "N134–H137": 2.39, "Ta160–N171": 2.53}, "bonded_neighbours_Å": {"N134": "H140 1.03, Si86 1.75, Ta160 2.19", "H137": "N171 1.02", "Ta160": "N180 2.01, N162 2.07, N198 2.07, N189 2.08, N134 2.19, N171 2.53", "N171": "H137 1.02, C170 1.47, C172 1.48, Ta160 2.53"}, "bader_charges_e": {"N134": -1.78, "H137": 0.37, "Ta160": 2.7, "N171": -1.09}, "gap_eV": {"r²SCAN+rVV10": 2.72, "HSE06-D3(BJ)": 3.61}, "dipole_e_Å": 0.65}, {"state": "the surface after the step", "is": "a minimum", "lengths_Å": {"Ta160–N134": 1.99}, "stiff_vibrations_per_cm": [3267], "bonded_neighbours_Å": {"N134": "H140 1.03, Si86 1.75, Ta160 1.99", "Ta160": "N134 1.99, N189 2.00, N180 2.01, N162 2.08, N198 2.10"}, "bader_charges_e": {"N134": -1.75, "Ta160": 2.65}, "gap_eV": {"r²SCAN+rVV10": 3.42, "HSE06-D3(BJ)": 4.13}, "band_edges_from_the_vacuum_eV": {"r²SCAN+rVV10": {"highest_filled": -4.36, "lowest_empty": -0.94}, "HSE06-D3(BJ)": {"highest_filled": -4.93, "lowest_empty": -0.81}}, "dipole_e_Å": 0.59}, {"state": "the leaving gas", "is": "a molecule of C₂H₇N", "lengths_Å": {"H137–N171": 1.01}, "bonded_neighbours_Å": {"H137": "N171 1.01", "N171": "H137 1.01, C170 1.45, C172 1.45"}, "bader_charges_e": {"H137": 0.34, "N171": -1.03}, "homo_lumo_gap_eV": {"r²SCAN+rVV10": 5.15, "HSE06-D3(BJ)": 5.61}}]}, "structures": {"about": "Positions in Å of the reacting groups and the atoms that hold them, with the vacuum along +z. The slab is periodic in its plane, so two bonded atoms may be printed a cell apart. The minima and saddles are r²SCAN+rVV10's.", "the path's start": "Si86 1.53 9.81 13.02; N134 2.09 8.96 14.42; H137 2.05 9.48 15.29; H140 1.77 8.01 14.54; Ta160 1.05 8.68 18.78; C161 -1.24 6.79 17.61; N162 -0.10 7.02 18.46; C163 0.35 5.75 19.02; H164 -1.04 6.01 16.86; H165 -2.11 6.44 18.19; H166 -1.51 7.70 17.09; H167 1.24 5.90 19.64; H168 0.60 5.03 18.23; H169 -0.43 5.30 19.64; C170 3.95 7.77 18.58; N171 2.62 7.65 18.02; C172 2.62 6.72 16.91; H173 4.29 6.81 18.99; H174 3.98 8.51 19.38; H175 4.69 8.07 17.82; H176 1.62 6.62 16.49; H177 2.96 5.72 17.23; H178 3.30 7.05 16.11; C179 -0.62 10.65 17.04; N180 -0.57 9.73 18.15; C181 -1.85 9.65 18.81; H182 0.34 10.69 16.53; H183 -0.88 11.67 17.37; H184 -1.38 10.36 16.30; H185 -2.13 10.62 19.25; H186 -1.84 8.91 19.61; H187 -2.66 9.37 18.11; C188 2.14 9.31 21.56; N189 1.12 8.66 20.76; C190 0.16 7.98 21.62; H191 2.83 9.87 20.92; H192 2.72 8.58 22.14; H193 1.69 10.02 22.27; H194 -0.34 8.69 22.28; H195 -0.59 7.46 21.02; H196 0.67 7.23 22.25; C197 1.74 11.61 19.02; N198 2.16 10.36 18.41; C199 3.16 10.64 17.41; H200 0.93 11.43 19.74; H201 2.57 12.08 19.56; H202 1.37 12.33 18.28; H203 2.75 11.30 16.63; H204 4.03 11.16 17.83; H205 3.50 9.72 16.93", "the saddle": "Si86 1.46 9.81 13.15; N134 1.68 9.04 14.71; H137 2.75 9.03 15.54; H140 1.49 8.05 14.55; Ta160 1.06 9.09 17.21; C161 -0.85 6.55 17.07; N162 0.47 7.12 17.31; C163 1.30 6.09 17.90; H164 -0.79 5.57 16.60; H165 -1.38 6.40 18.02; H166 -1.45 7.21 16.44; H167 2.22 6.51 18.31; H168 1.58 5.33 17.16; H169 0.77 5.56 18.71; C170 4.37 9.21 17.30; N171 3.23 8.61 16.62; C172 3.63 7.28 16.19; H173 4.63 8.64 18.20; H174 4.17 10.23 17.61; H175 5.25 9.22 16.65; H176 2.79 6.76 15.72; H177 3.99 6.67 17.02; H178 4.44 7.34 15.45; C179 -1.47 10.77 16.53; N180 -0.89 9.65 17.25; C181 -1.82 9.22 18.27; H182 -0.86 11.06 15.68; H183 -1.59 11.64 17.19; H184 -2.46 10.52 16.14; H185 -2.06 10.07 18.93; H186 -1.42 8.42 18.88; H187 -2.77 8.88 17.84; C188 2.39 9.83 19.90; N189 1.46 8.98 19.18; C190 0.88 8.06 20.15; H191 2.85 10.56 19.24; H192 3.19 9.23 20.36; H193 1.89 10.37 20.71; H194 0.38 8.63 20.95; H195 0.14 7.41 19.70; H196 1.65 7.45 20.63; C197 0.90 12.01 18.22; N198 1.52 11.09 17.28; C199 2.58 11.76 16.58; H200 0.12 11.52 18.79; H201 1.64 12.42 18.92; H202 0.46 12.87 17.69; H203 2.24 12.69 16.10; H204 3.39 12.07 17.26; H205 2.97 11.11 15.81", "the path's end": "Si86 1.44 9.81 13.18; N134 1.54 9.07 14.77; H137 3.66 9.47 15.80; H140 1.44 8.07 14.59; Ta160 1.16 9.18 16.92; C161 -0.62 6.58 17.08; N162 0.70 7.18 17.14; C163 1.62 6.19 17.68; H164 -0.60 5.58 16.65; H165 -1.05 6.48 18.08; H166 -1.30 7.19 16.47; H167 2.52 6.66 18.07; H168 1.93 5.47 16.91; H169 1.17 5.61 18.49; C170 4.69 9.23 17.54; N171 3.64 8.84 16.59; C172 3.98 7.51 16.03; H173 4.58 8.65 18.45; H174 4.60 10.29 17.79; H175 5.69 9.06 17.12; H176 3.13 7.11 15.49; H177 4.23 6.84 16.85; H178 4.84 7.58 15.36; C179 -1.49 10.71 16.49; N180 -0.78 9.64 17.17; C181 -1.53 9.27 18.35; H182 -1.01 10.99 15.55; H183 -1.55 11.61 17.12; H184 -2.52 10.42 16.25; H185 -1.68 10.14 19.00; H186 -1.03 8.50 18.92; H187 -2.53 8.90 18.08; C188 2.48 10.05 19.66; N189 1.65 9.09 18.94; C190 1.22 8.12 19.92; H191 2.90 10.80 18.99; H192 3.31 9.55 20.18; H193 1.90 10.57 20.43; H194 0.72 8.62 20.76; H195 0.53 7.39 19.51; H196 2.07 7.57 20.36; C197 0.88 12.11 18.03; N198 1.50 11.21 17.08; C199 2.63 11.87 16.48; H200 0.12 11.60 18.62; H201 1.62 12.53 18.73; H202 0.42 12.97 17.52; H203 2.38 12.85 16.07; H204 3.46 12.04 17.20; H205 2.98 11.27 15.65"}, "notes_on_the_results": {"doubts": ["The products apart lie below the path's end, so the surface or the molecule has rearranged, and the desorption energy is no plain binding energy."]}, "run_times": ["search for the step's paths with the learned potential PET-MAD and D3(BJ) (205 atoms): 13,683 s on 16 vCPUs (AMD EPYC).", "first guesses at the step's saddles with the learned potential PET-MAD and D3(BJ) (205 atoms): 1,126 s on 16 vCPUs (AMD EPYC).", "searches for saddles and their ends with a learned potential, and not DFT, 3 runs (205 atoms): 36 to 556 s each on one shared H100.", "turning groups about their bonds, with no energies: 8 s on 4 vCPUs (AMD EPYC).", "relaxations with a learned potential, and not DFT, 2 runs (195 to 205 atoms): 37 to 80 s each on one shared H100.", "checks of the proposed structures with the learned potential PET-MAD and D3(BJ), 2 runs (205 atoms): 169 to 698 s each on 8 vCPUs (AMD EPYC).", "r²SCAN+rVV10 relaxation in our DFT code, with the learned potential PET-MAD choosing the steps, 10 runs (159 to 205 atoms): 35 to 529 s each on 16 vCPUs (AMD EPYC, Intel Xeon).", "r²SCAN+rVV10 single point in our DFT code, with a search for lower electronic states, 13 runs (159 to 205 atoms): 53 to 332 s each on 16 vCPUs (AMD EPYC, Intel Xeon).", "r²SCAN+rVV10 relaxation of a molecule in our DFT code, with the learned potential PET-MAD choosing the steps (46 atoms): 51 s on 16 vCPUs (AMD EPYC).", "r²SCAN+rVV10 single point of a molecule in our DFT code, with a search for lower electronic states (46 atoms): 48 s on 16 vCPUs (AMD EPYC).", "r²SCAN+rVV10 search for saddles and their ends in our DFT code, with the learned potential PET-MAD choosing the steps (205 atoms): 2,921 s on 16 vCPUs (Intel Xeon).", "search for the lowest product with the learned potential PET-MAD and D3(BJ) (205 atoms): 1,511 s on 16 vCPUs (AMD EPYC).", "r²SCAN+rVV10 relaxation of a molecule in our DFT code, with the learned potential PET-MAD choosing the steps, 2 runs (10 atoms): 21 to 90 s each on 8 vCPUs (AMD EPYC, Intel Xeon).", "r²SCAN+rVV10 single point of a molecule in our DFT code, with a search for lower electronic states, 2 runs (10 atoms): 21 to 64 s each on 8 vCPUs (AMD EPYC, Intel Xeon).", "rev-vdW-DF2 single point of a molecule in our DFT code, with a search for lower electronic states (46 atoms): 58 s on 16 vCPUs (Intel Xeon).", "RPBE single point of a molecule in our DFT code, with a search for lower electronic states (46 atoms): 44 s on 16 vCPUs (Intel Xeon).", "HSE06-D3(BJ) single point of a molecule in our DFT code, with a search for lower electronic states (46 atoms): 14 s on one H100.", "ωB97M-V single point of a molecule in our DFT code, with a search for lower electronic states (46 atoms): 33 s on one H100.", "rev-vdW-DF2 single point of a molecule in our DFT code, with a search for lower electronic states (10 atoms): 17 s on 8 vCPUs (AMD EPYC).", "RPBE single point of a molecule in our DFT code, with a search for lower electronic states (10 atoms): 8 s on 8 vCPUs (AMD EPYC).", "HSE06-D3(BJ) single point of a molecule in our DFT code, with a search for lower electronic states (10 atoms): 21 s on 8 vCPUs (AMD EPYC).", "ωB97M-V single point of a molecule in our DFT code, with a search for lower electronic states (10 atoms): 118 s on 8 vCPUs (Intel Xeon).", "rev-vdW-DF2 single point in our DFT code, with a search for lower electronic states (159 atoms): 37 s on 16 vCPUs (AMD EPYC).", "RPBE single point in our DFT code, with a search for lower electronic states (159 atoms): 23 s on 16 vCPUs (AMD EPYC).", "HSE06-D3(BJ) single point in our DFT code, with a search for lower electronic states (159 atoms): 14 s on one H200.", "ωB97M-V single point in our DFT code, with a search for lower electronic states (159 atoms): 23 s on one H200.", "rev-vdW-DF2 single points on 4 structures in our DFT code, with a search for lower electronic states (205 atoms): 287 s on 16 vCPUs (AMD EPYC).", "RPBE single points on 4 structures in our DFT code, with a search for lower electronic states (205 atoms): 163 s on 16 vCPUs (AMD EPYC).", "HSE06-D3(BJ) single points on 4 structures in our DFT code, with a search for lower electronic states (205 atoms): 56 s on one H100.", "ωB97M-V single points on 4 structures in our DFT code, with a search for lower electronic states (205 atoms): 120 s on one H100.", "r²SCAN+rVV10 force constants by finite differences in our DFT code, 6 runs (46 to 205 atoms): 209 to 1,632 s each on 16 vCPUs (AMD EPYC, Intel Xeon 6975P-C).", "r²SCAN+rVV10 force constants by finite differences in our DFT code (10 atoms): 163 s on 8 vCPUs (AMD EPYC)."]}